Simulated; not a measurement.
{"formula": "Y2MgPt3Ge4", "space_group": "P-4m2", "property": "plasma frequency and Fermi velocity", "method": {"name": "r²SCAN", "program": "The DFT code and BoltzTraP2 26.3.1", "known_error": "In our tests on 28 metals, its plasma frequencies missed the measured ones by 13% in the median and were mostly too high, most of all in the magnets Fe and FeSn, at 1.7 and 2.6 times the measured."}, "notes": ["BoltzTraP2 interpolated the bands from 276 irreducible k-points. The sums over the Fermi surface are at 300 K, without spin–orbit coupling. The plasma frequency is Drude's, unscreened. All electrons are taken to have one mean free path λ, which isn't calculated. Correlations that make electrons heavier are left out."], "structure": {"cell": {"a": 4.108, "c": 11.079}, "sites": [["Y", "2g", 0, 0.5, 0.2471], ["Mg", "1a", 0, 0, 0], ["Pt", "1b", 0.5, 0.5, 0], ["Pt", "2g", 0, 0.5, 0.6329], ["Ge", "1c", 0.5, 0.5, 0.5], ["Ge", "1d", 0, 0, 0.5], ["Ge", "2g", 0, 0.5, 0.8531]], "relaxed_in": "r²SCAN", "starting_structure": "a calculated one from the Alexandria database"}, "values": {"plasma_frequency_eV": 4.48, "rms_fermi_velocity_1e5_m_per_s": 7.07, "resistivity_times_mean_free_path_1e-16_ohm_m2": 17.8, "lowest_plasma_frequency_eV": 3.65, "highest_plasma_frequency_eV": 4.84, "resistivity_times_mean_free_path_along_best_axis_1e-16_ohm_m2": 15.9, "resistivity_times_mean_free_path_along_worst_axis_1e-16_ohm_m2": 23.5}, "ground_state": {"method": "r²SCAN", "program": "dft", "energy_above_hull_meV_per_atom": 49, "magnetic_order": "none"}, "notes_on_the_results": {"notes": ["The plasma frequency is 4.84 eV in the ab plane and 3.65 along c, with a root mean square of 4.48. On their own k-mesh, these sums have 0.29 states per eV and atom at the Fermi level.", "The resistivity times λ is 15.9 × 10⁻¹⁶ Ω m² in the ab plane and 23.5 along c, with a harmonic mean of 17.8."]}, "run_times": {"this_property": ["r²SCAN single point with band energies (10 atoms, 256 k-points, bands at 50 k-points): 23 s on 4 vCPUs (AMD EPYC).", "r²SCAN single point with band energies, 4 runs (10 atoms, 256 k-points): from 14 s (bands at 115 k-points) to 32 s (bands at 320 k-points) on 16 vCPUs (AMD EPYC), summing to 88 s.", "BoltzTraP2, band interpolation and Boltzmann transport, 3 runs (10 atoms, 6 bands): from 5 s (50 irreducible k-points) to 7 s (115 irreducible k-points) on 4 vCPUs (AMD EPYC), summing to 18 s.", "Together these used 26 vCPU-minutes."]}}